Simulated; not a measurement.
{"formula": "Pb4SnS5", "space_group": "I4/mmm", "property": "refractive index and optical absorption", "method": {"name": "r²SCAN+rVV10 by independent particles, moved to HSE06's gap, without excitons, local fields, phonons or spin–orbit coupling", "program": "dft", "known_error": "In our test on PbTe, whose gap spin–orbit coupling nearly closes, this method falsely made it a solar cell of 28% efficiency."}, "notes": ["Coordinates of k are in the reciprocal axes of the conventional cell.", "The remaining notes are on the crystal's structure and ground state.", "The ground state's two gaps alone don't show whether spin–orbit coupling has inverted the bands.", "Without spin–orbit coupling, the gap in r²SCAN+rVV10 of a compound of Pb, Bi or Po can be far wider than the real one, as it is in PbTe and Bi₂Te₃."], "caution": "Some of these results are doubtful; see the notes after them.", "values": {"refractive_index_at_long_wavelengths": 4.11, "electronic_permittivity": 16.9, "refractive_index_at_589_nm": 4.59, "refractive_index_at_589_nm_by_polarisation": {"across c": 4.59, "along c": 4.6}, "birefringence_at_long_wavelengths": 0.006, "birefringence_at_589_nm": 0.007, "abbe_number": null, "onset_of_direct_absorption_at_1_per_μm_eV": 0.42, "onset_above_band_gap_eV": 0.04, "onset_of_direct_absorption_at_10_per_μm_eV": 1.69, "direct_absorption_at_589_nm_per_μm": 25, "efficiency_of_an_ideal_solar_cell_0.5_μm_thick_by_direct_absorption_percent": 8.5}, "structure": {"cell": {"a": 4.181, "c": 29.56}, "sites": [["Pb", "4e", 0, 0, 0.1997], ["Pb", "4e", 0, 0, 0.4008], ["Sn", "2a", 0, 0, 0], ["S", "2b", 0, 0, 0.5], ["S", "4e", 0, 0, 0.0977], ["S", "4e", 0, 0, 0.2995]], "relaxed_in": "r²SCAN+rVV10", "starting_structure": "a calculated one from the Materials Project"}, "ground_state": {"method": "r²SCAN+rVV10", "program": "dft", "energy_above_hull_meV_per_atom": 22, "magnetic_order": "none"}, "notes_on_the_results": {"notes": ["Spin–orbit coupling takes much of HSE06's gap, so this spectrum, which lacks it, may be far from the real one.", "Every transition is moved up by 0.21 eV, which makes the least direct gap 0.38 eV, as in HSE06. That is also its band gap.", "The transition across r²SCAN+rVV10's least direct gap, at the zone-boundary point k = (0.5, 0, 0.5), is weak: its Kane energy 2|p|²/m is 0.60 eV, as a mean over polarisations (0.56 across c and 0.69 along c). The first transition at that point whose mean Kane energy is 1 eV or more lies 1.15 eV higher.", "The polarisations' onsets lie close together: their spread, from where one reaches 1 per μm to where all do, is 0.01 eV.", "Up to 7 eV, the mean ε₂, smoothed by 0.1 eV, has a peak of 29 at 3.5 eV.", "Light of 589 nm lies above the direct gap, so the index there is the real part of a complex one, which we haven't tested and which can change fast with the wavelength. The mean index doesn't rise from 656 nm to 486, where it is 4.72 and 4.56, so it has no Abbe number.", "Sunlight (AM1.5G) offers 67.1 mA/cm² above the band gap of 0.38 eV, of which a film 500 nm thick on a mirror, with no reflection at its front, absorbs 64.7. With only the radiative loss of a perfect absorber with that gap, a film's efficiency would be 8.5%. That is as uncertain as the absorption near the edge.", "The shift exceeds the gap that it corrects, so the strength of the absorption near the edge is uncertain. If p, d or f levels of Pb form a band edge, spin–orbit coupling mixes them, which can brighten a weak or forbidden transition, though not one that parity forbids.", "Spin–orbit coupling, which is left out, leaves little or no band gap, and may move the onsets too. A solar cell's efficiency could be far from this one.", "The onsets share the error of HSE06's gap. In our tests on 27 semiconductors to which it gave under 1 eV, HSE06 missed the measured gap by 0.2 eV on average."]}, "run_times": {"this_property": ["HSE06 single point with band energies, 3 runs (10 atoms, 81 k-points): from 20 s (bands at 1 k-point) to 29 s (bands at 6 k-points) on 16 vCPUs, summing to 72 s.", "r²SCAN+rVV10 single point with independent-particle optics (10 atoms, 144 k-points, 98 bands, k·p interpolation between the k-points): 71 s on 4 vCPUs (Intel Xeon).", "r²SCAN+rVV10 single point with independent-particle optics (10 atoms, 144 k-points, 1 k-point for the optics, 14 empty bands): 43 s on 4 vCPUs (Intel Xeon).", "Together these used 27 vCPU-minutes."]}}